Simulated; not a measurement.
{"formula": "CsFe2Br8", "space_group": "C2/m", "property": "electric field gradients and quadrupole couplings", "method": {"name": "r²SCAN+U+rVV10 (U = 2.5 eV on Fe)", "program": "dft", "known_error": "In our tests on 74 crystals, none a known magnet or with a U, 83 quadrupole couplings lay typically 10% from the measured ones, but small ones can be far off, and in four salts with nearly degenerate d orbitals Fe's Mössbauer splittings were mostly 1.6 to 3 times too large."}, "notes": ["The gradients are for atoms at rest. Vzz is the tensor's principal value of largest size. A coupling is the size of eQVzz/h, for the isotope's tabulated quadrupole moment Q (Stone, IAEA, INDC(NDS)-0833, 2021). A site's number counts its element's sites in the structure's order.", "The gradients are those of the magnetic state, whose order, uneven filling of the orbitals or slight distortion can give a site a gradient or an asymmetry that the structure's symmetry forbids. Where it makes a site's atoms differ, the largest is given. An NQR line leaves out the hyperfine field of that order, which would split it.", "The remaining notes are on the crystal's structure and ground state.", "r²SCAN+U+rVV10 can choose the wrong magnetic order, or give one to a crystal that really has none."], "caution": "Some of these results are doubtful; see the notes after them.", "structure": {"cell": {"a": 13.738, "b": 6.657, "c": 9.164, "beta": 112.11}, "sites": [["Cs", "2a", 0, 0, 0], ["Fe", "4i", 0.1996, 0, 0.6707], ["Br", "4i", 0.1808, 0, 0.4086], ["Br", "4i", 0.376, 0, 0.842], ["Br", "8j", 0.107, 0.263, 0.7324]], "relaxed_in": "r²SCAN+U+rVV10 (U = 2.5 eV on Fe)", "starting_structure": "a calculated one from the Alexandria database"}, "values": {"sites": {"Cs": {"Vzz_1e21_V_per_m2": 4.3, "asymmetry": 0.29, "isotope": "133Cs", "quadrupole_coupling_size_MHz": 0.356, "highest_NQR_line_MHz": 0.076}, "Fe": {"Vzz_1e21_V_per_m2": 4.63, "asymmetry": 0.31}, "Br1": {"Vzz_1e21_V_per_m2": 21.1, "asymmetry": 0.14, "Vzz_axis": "towards a neighbouring Fe", "isotope": "79Br", "quadrupole_coupling_size_MHz": 157, "highest_NQR_line_MHz": 79.0}, "Br2": {"Vzz_1e21_V_per_m2": 21.9, "asymmetry": 0.22, "Vzz_axis": "towards a neighbouring Fe", "isotope": "79Br", "quadrupole_coupling_size_MHz": 163, "highest_NQR_line_MHz": 82.2}, "Br3": {"Vzz_1e21_V_per_m2": 36.4, "asymmetry": 0.36, "Vzz_axis": "at 25° to its shortest bond (to Fe)", "isotope": "79Br", "quadrupole_coupling_size_MHz": 272, "highest_NQR_line_MHz": 139}}}, "ground_state": {"method": "r²SCAN+U+rVV10", "program": "dft", "energy_above_hull_meV_per_atom": 97, "magnetic_order": "antiferromagnetic"}, "notes_on_the_results": {"notes": ["By Löwdin's projections, Br1's p orbital along the axis of Vzz holds 1.70 electrons, and the two across it 1.88 each on average; Br2's p orbital along the axis of Vzz holds 1.70 electrons, and the two across it 1.88 each on average; Br3's p orbital along the axis of Vzz holds 1.58 electrons, and the two across it 1.87 each on average. These counts move charge from anions to cations, so they compare only between sites with like neighbours, and to about 0.03 electron. In our tests such counts followed large changes of a gradient, but not always those of about 10%.", "At Cs and Fe, a coarser mesh of k-points may change the gradient by up to a quarter, or by 0.04 × 10²¹ V/m² where it is small.", "The remaining notes are on the crystal's structure and ground state.", "The crystal's relaxation moved far from the starting structure.", "The electrons with a U may settle in several states, and this is the lowest that a search found in this cell.", "The ground state's Fermi level lies about 0.6 eV below a gap of about 1.2 eV, with 2 holes between them for every 22 atoms.", "The crystal comes out as a metal with its U, which suits insulators: a U favours moments, and an order of charges or orbitals that would open a gap can be missed."]}, "run_times": {"this_property": ["r²SCAN+U+rVV10 single point with electric field gradients, 2 runs (22 atoms, spin-polarised): 63 s (120 k-points) and 6.3 min (240 k-points) on 16 vCPUs.", "r²SCAN+U+rVV10 single point (22 atoms, 120 k-points, spin-polarised): 86 s on 16 vCPUs (AMD EPYC).", "Together these used 2.4 vCPU-hours."]}}